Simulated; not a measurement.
{"film": "amorphous Ga–Zn oxide (Ga:Zn = 5:1)", "defect": "one added H", "series": "Added H atoms in amorphous Ga–Zn oxide (Ga:Zn = 5:1), from site to site", "method": "Plane-wave PAW DFT in our DFT code, at the one k-point (¼, ¼, ¼) and at the film's own fixed lattice. r²SCAN found the structures, with the middle of a smooth cutoff at 330 eV in the searches and then at 540 eV. HSE06, DD-PBE0 and HISS are single points at those structures, at 510 eV. DD-PBE0 has 1/ε∞ = 0.309 of exact exchange, by the film's calculated ε∞, and HISS is a double range-separated hybrid. An even number of electrons was relaxed without spin, and then tested for a lower magnetic state in r²SCAN, but in the hybrids only at saddles with a narrow gap. \"HSE06, relaxed\" is no single point, but has each structure converged again in HSE06. At each charge DFT relaxed starting structures about the site, and for a full shell that stayed there a learned potential proposed more. The lowest form at the site was taken, which needn't be the lowest in the cell. Where hops were searched, it then settled, step by step, into any lower minimum that it reaches with its electrons kept, either over less than 0.2 eV or, if that minimum is no hop away, by a way no higher than its lowest hop. Values are for the settled form unless they say otherwise. H was searched throughout one sphere, of radius 3.5 Å about an O, so its forms lie at different places. At +1 it's a hydroxyl. At −1 it was searched as H⁻ on metal, and separately as a hydroxyl beside two electrons that metals trap within 4.2 Å of the H, and a level takes the lower of those in each method unless it says otherwise. That second search mostly began by drawing two metals together as the O between them made way. It had no learned potential, hops or settling, so how fast its form arises is unknown, and charge 0 wasn't started from it. A hop moves an O or H by over 1.5 Å to another site, or changes what an H is bonded to. It keeps any trapped electrons at every minimum and saddle on its way, and in r²SCAN has a barrier back of at least 0.15 eV. Its barrier is r²SCAN's highest saddle over the start, with no zero-point energy or correction for images. Where it has several, those within 0.1 eV of that one were tested too, and some lower ones, as where its prefactor is large. Its rate adds the waiting time over any of them that lengthens the wait by a quarter or more in some method. An untested one may still be the slowest. A rate is along that one way, and counts no time in any minimum but the start. A hop's end may fall further. A single hop may be undone, so these aren't the activation energies of diffusion. Climbing-image nudged elastic bands (NEBs) ran towards the likeliest neighbouring minima. A saddle was sought at each hump, and any that converged was relaxed down both sides, until saddles, or NEBs with no hump, joined the two ends, or a few rounds had run. The lowest hops found are given, with each sort of end in turn. Rates are from harmonic transition-state theory with quantum modes and no thermal expansion, times Skodje and Truhlar's tunnelling factor for a parabolic barrier. A prefactor is one saddle's rate divided by exp(−barrier/kT), so it includes the zero-point energy, which the barrier leaves out. Every method's rate has r²SCAN's prefactor, in which any other mode within 15 cm⁻¹ of zero counts as 15. The modes are the whole cell's, at the lower cutoff. Structures and charges are r²SCAN's. In, Ga and Zn count as bonded to O within 2.65, 2.35 and 2.5 Å, and to H within 2.45, 2.2 and 2.25. A bond to O is broken or made if it passes that by 0.15 Å on both sides. Coordinates are in Å from the O, the vacant site, the H or the middle of two H.", "film's_making": "The film is modelled by 8 cubic, periodic and stoichiometric cells of 174 atoms, with no surface and no hydrogen of their own. A learned potential cooled each from a melt, at 10 K/ps from 1,900 to 700 K, at no pressure. r²SCAN relaxed the cells to zero pressure, though a cube keeps a shear stress of about 1 GPa, and aged them: it put a vacancy (neutral, and +2) or a proton at each O, or a hydride beside each metal atom, relaxed, undid that and relaxed again, and kept any form that was over 0.04 eV lower with no O–O or metal–metal bond. A wider search can still find lower ones. A sputtered or ALD film isn't made so, and its structure may differ.", "known_errors": "At 34 sites r²SCAN's search was repeated with twice the effort and another seed. Of their 50 lowest barriers, 37 stayed within 0.05 eV. The rest moved by a median of 24%, and three several-fold, mostly as the defect began in another form. At the full cutoff and with opposite finite differences, 12 hops' r²SCAN prefactors moved by 0.08 of a decade (root mean square; 20%), but the harmonic approximation itself wasn't tested. Converged again in cells eight times as large, in r²SCAN at the lower cutoff, 61 barriers moved by 0.10 eV (root mean square; 12% of their mean), and most where the defect rearranges the film widely. Nine more had saddles whose filled level lay over r²SCAN's conduction edge or within 0.3 eV of it, and at least four of those ionised. Even with their electrons kept at the defect, the nine fell by 25% on average (17% in HSE06 at those structures), and two by over 75%. At the same structures, 31 r²SCAN barriers differed in VASP by 0.05 eV (root mean square; 6%). Against the RPA at the same structures, 36 barriers of defects with H were on average 12% lower in r²SCAN, and 7 to 8% in HSE06 and DD-PBE0, while HISS's scattered by 12%. For 24 of bare vacancies, the root mean square difference was 5% in HSE06 and DD-PBE0, 10% in r²SCAN and 14% in HISS. ", "lab_check": "We found no measurement of single hops in a film, or of H⁻'s, so only H⁺'s long-range diffusion was tested. For H⁺ in crystalline In₂O₃, HSE06's diffusivity at 450 °C was 6 times the measured one, within our bar of 30 times, but its activation energy was 44% (0.21 eV) too high, which misses our bar of 25%. In amorphous InGaZnO₄, HSE06's diffusivity (a geometric mean of eight cells) was off from four measured ones by a factor of 12 (from the logarithms' root mean square), within the bar of 30, being about 12 times too low at 100 °C and 19 times too high at 400. Its activation energy was 54% (0.44 eV) over the slope through those four, which misses the bar of 25%, and the other methods' were 46 to 68% over. The search was widened after the first comparison, in which HSE06 had a factor of 14 and 61%. The four are from one study, by way of a later paper's figure, of films rich in H whose ratio we took to be 1:1:1, and don't lie on one line: deuterium's slope up to 200 °C is 0.89 eV, and H's from 300 °C is 1.29. In crystalline ZnO, where we set no bar as measured slopes disagree, HSE06's diffusivity at 300 °C was about 85 times two measured ones, which traps may lower. Models of films' anneals and transistors' drift that were built on like calculations have missed their tests against measurements.", "cell": {"atoms": "Ga60 Zn12 O102", "side_Å": 12.77, "film's_density_g/cm³": 5.2}, "site": "cell 1, site 151, an O that was chosen at random, apart from its cell's others", "charges": [{"charge": "+1", "start": {"hydrogen_is": "a hydroxyl", "hydrogen": [{"nearest_O_Å": 1.004, "next_O_Å": 1.61, "between_those_O_Å": 2.6, "nearest_O's_metals": "Ga at 1.89 Å (5 O), Ga at 1.90 Å (5 O)", "Bader_charge_e": 0.64}]}, "search": "17 relaxations at neighbouring places, 23 NEBs and 24 saddles", "hops": [{"hop": "the proton moves to another O", "saddles_on_the_way": 1, "H_moves_Å": [2.12], "film's_change": {"furthest_move": "Zn by 1.34 Å", "move_over_0.5_Å": "3 Zn and 2 O", "bonds_broken": "1 Ga–O and 2 Zn–O", "bonds_made": "3 Zn–O"}, "saddle": {"its_unstable_mode_moves_most": "H", "hydrogen": [{"nearest_O_Å": 1.205, "next_O_Å": 1.27, "between_those_O_Å": 2.46, "nearest_O's_metals": "Ga at 1.86 Å (4 O), Ga at 2.04 Å (5 O), Zn at 2.30 Å (4 O)", "Bader_charge_e": 0.63}], "atoms_within_3.5_Å_of_the_moving_H_xyz": "H 0.00 0.00 0.00; O -0.77 0.71 -0.60; O 0.53 -0.89 0.75; Ga -2.28 -0.01 0.22; Ga -0.71 -2.20 1.41; Zn 1.05 0.01 2.52; Zn 2.24 -1.57 -0.20; O -0.38 1.59 2.50; O -2.22 -1.04 1.79; Zn -0.23 1.19 -2.78; Ga -1.59 2.58 -0.71; O 0.75 -0.33 -3.01; O 3.07 0.16 -0.73; Ga 0.63 2.76 1.46; O 1.66 2.77 -0.13; O 2.15 1.59 2.00; O -2.98 1.64 0.37; O -3.16 -1.07 -0.96; O -1.42 -3.19 0.11", "imaginary_wavenumber_cm⁻¹": 972}, "end": {"hydrogen_is": "a hydroxyl", "hydrogen": [{"nearest_O_Å": 0.994, "next_O_Å": 1.79, "between_those_O_Å": 2.75, "nearest_O's_metals": "Ga at 1.97 Å (4 O), Zn at 2.11 Å (5 O), Zn at 2.17 Å (4 O)", "Bader_charge_e": 0.63}]}, "end_over_the_start_eV": {"r²SCAN": 0.3, "HSE06": 0.33, "DD-PBE0": 0.32, "HISS": 0.29, "HSE06, relaxed": 0.32}, "barrier_eV": {"r²SCAN": 0.57, "HSE06": 0.63, "DD-PBE0": 0.65, "HISS": 0.67, "HSE06, relaxed": 0.62}, "barrier's_range_across_methods": {"eV": 0.09, "percent_of_their_mean": 15}, "zero-point_change_eV": -0.1, "rates": {"100 °C": {"prefactor_THz": 410.0, "log10_of_the_rate_per_second": {"r²SCAN": 6.9, "HSE06": 6.1, "DD-PBE0": 5.8, "HISS": 5.6, "HSE06, relaxed": 6.2}, "range_in_decades": 1.2, "H's_rate_over_D's": 4.3}, "250 °C": {"prefactor_THz": 140.0, "log10_of_the_rate_per_second": {"r²SCAN": 8.6, "HSE06": 8.1, "DD-PBE0": 7.9, "HISS": 7.7, "HSE06, relaxed": 8.1}, "range_in_decades": 0.9, "H's_rate_over_D's": 2.7}, "400 °C": {"prefactor_THz": 81.0, "log10_of_the_rate_per_second": {"r²SCAN": 9.6, "HSE06": 9.2, "DD-PBE0": 9.0, "HISS": 8.9, "HSE06, relaxed": 9.3}, "range_in_decades": 0.7, "H's_rate_over_D's": 2.2}}}, {"hop": "the proton moves to another O", "saddles_on_the_way": 1, "H_moves_Å": [1.91], "film's_change": {"furthest_move": "Zn by 1.03 Å", "move_over_0.5_Å": "1 Zn", "bonds_broken": "1 Ga–O", "bonds_made": "1 Zn–O"}, "saddle": {"its_unstable_mode_moves_most": "H", "hydrogen": [{"nearest_O_Å": 1.154, "next_O_Å": 1.28, "between_those_O_Å": 2.38, "nearest_O's_metals": "Ga at 1.83 Å (4 O), Zn at 1.92 Å (5 O), Zn at 2.13 Å (4 O)", "Bader_charge_e": 0.62}], "atoms_within_3.5_Å_of_the_moving_H_xyz": "H 0.00 0.00 0.00; O 0.86 0.66 -0.41; O -0.79 -1.02 0.00; Ga 0.73 -0.12 -2.06; Ga 0.61 -2.23 0.05; Zn 0.20 2.44 -0.15; O -0.40 2.00 1.71; Ga -2.61 -0.74 0.26; O 2.08 -1.61 0.94; O 1.15 -1.94 -1.79; Zn 1.74 -0.31 2.31; Zn 2.81 1.33 0.09; O -2.62 -0.01 1.91; O -0.69 0.18 -3.18; O -1.25 2.64 -1.54; Ga -1.43 0.99 2.89", "imaginary_wavenumber_cm⁻¹": 588}, "end": {"hydrogen_is": "a hydroxyl", "hydrogen": [{"nearest_O_Å": 0.996, "next_O_Å": 1.68, "between_those_O_Å": 2.56, "nearest_O's_metals": "Ga at 1.91 Å (4 O), Ga at 1.92 Å (4 O)", "Bader_charge_e": 0.62}]}, "end_over_the_start_eV": {"r²SCAN": 0.38, "HSE06": 0.36, "DD-PBE0": 0.32, "HISS": 0.26, "HSE06, relaxed": 0.36}, "barrier_eV": {"r²SCAN": 0.58, "HSE06": 0.58, "DD-PBE0": 0.57, "HISS": 0.56, "HSE06, relaxed": 0.58}, "barrier's_range_across_methods": {"eV": 0.02, "percent_of_their_mean": 4}, "zero-point_change_eV": -0.07, "rates": {"100 °C": {"prefactor_THz": 80.0, "log10_of_the_rate_per_second": {"r²SCAN": 6.1, "HSE06": 6.1, "DD-PBE0": 6.2, "HISS": 6.3, "HSE06, relaxed": 6.1}, "range_in_decades": 0.3, "H's_rate_over_D's": 2.9}, "250 °C": {"prefactor_THz": 41.0, "log10_of_the_rate_per_second": {"r²SCAN": 8.0, "HSE06": 8.0, "DD-PBE0": 8.1, "HISS": 8.2, "HSE06, relaxed": 8.0}, "range_in_decades": 0.2, "H's_rate_over_D's": 2.2}, "400 °C": {"prefactor_THz": 29.0, "log10_of_the_rate_per_second": {"r²SCAN": 9.1, "HSE06": 9.1, "DD-PBE0": 9.2, "HISS": 9.3, "HSE06, relaxed": 9.1}, "range_in_decades": 0.2, "H's_rate_over_D's": 1.9}}}, {"hop": "the proton moves to another O", "saddles_on_the_way": 1, "H_moves_Å": [3.04], "film's_change": {"furthest_move": "Zn by 1.19 Å", "move_over_0.5_Å": "2 Zn and 1 Ga", "bonds_broken": "1 Ga–O", "bonds_made": "1 Ga–O and 2 Zn–O"}, "saddle": {"its_unstable_mode_moves_most": "H", "hydrogen": [{"nearest_O_Å": 1.126, "next_O_Å": 1.34, "between_those_O_Å": 2.44, "nearest_O's_metals": "Ga at 1.93 Å (5 O), Ga at 1.99 Å (5 O), Zn at 2.18 Å (5 O)", "Bader_charge_e": 0.62}], "atoms_within_3.5_Å_of_the_moving_H_xyz": "H 0.00 0.00 0.00; O 0.82 0.75 0.20; O -0.89 -0.99 0.11; Ga 0.33 0.34 2.08; O -1.05 1.53 1.61; Ga 0.14 2.55 0.33; Ga -1.03 -1.83 -1.51; Zn 1.69 1.26 -1.73; O 1.88 -0.91 2.03; Zn -2.36 -1.24 1.24; O -1.90 -0.45 -2.43; O 0.68 -2.22 -2.11; O -1.03 2.79 -1.09; O 2.60 -0.35 -1.81; O -0.60 -1.11 2.97; Zn 3.08 -1.09 0.37; Ga -1.62 1.39 -2.66; O 0.24 1.55 -3.09", "imaginary_wavenumber_cm⁻¹": 313}, "end": {"hydrogen_is": "a hydroxyl", "hydrogen": [{"nearest_O_Å": 0.973, "next_O_Å": 2.07, "between_those_O_Å": 2.73, "nearest_O's_metals": "Ga at 1.90 Å (4 O), Zn at 1.96 Å (4 O)", "Bader_charge_e": 0.6}]}, "end_over_the_start_eV": {"r²SCAN": 0.28, "HSE06": 0.32, "DD-PBE0": 0.32, "HISS": 0.35, "HSE06, relaxed": 0.31}, "barrier_eV": {"r²SCAN": 0.73, "HSE06": 0.74, "DD-PBE0": 0.75, "HISS": 0.79, "HSE06, relaxed": 0.74}, "barrier's_range_across_methods": {"eV": 0.06, "percent_of_their_mean": 8}, "zero-point_change_eV": -0.07, "rates": {"100 °C": {"prefactor_THz": 56.0, "log10_of_the_rate_per_second": {"r²SCAN": 3.9, "HSE06": 3.7, "DD-PBE0": 3.6, "HISS": 3.1, "HSE06, relaxed": 3.7}, "range_in_decades": 0.8, "H's_rate_over_D's": 2.3}, "250 °C": {"prefactor_THz": 30.0, "log10_of_the_rate_per_second": {"r²SCAN": 6.5, "HSE06": 6.3, "DD-PBE0": 6.2, "HISS": 5.9, "HSE06, relaxed": 6.3}, "range_in_decades": 0.6, "H's_rate_over_D's": 1.8}, "400 °C": {"prefactor_THz": 21.0, "log10_of_the_rate_per_second": {"r²SCAN": 7.9, "HSE06": 7.8, "DD-PBE0": 7.7, "HISS": 7.4, "HSE06, relaxed": 7.8}, "range_in_decades": 0.5, "H's_rate_over_D's": 1.6}}}]}, {"charge": "−1", "start": {"hydrogen_is": "H on metal", "hydrogen": [{"nearest_O_Å": 2.552, "its_metals": "Ga at 1.56 Å (4 O)", "Bader_charge_e": -0.4}]}, "search": "22 relaxations at neighbouring places, 13 NEBs and 17 saddles", "ionising": "It can give electrons to the conduction band, as it becomes a hydroxyl. In r²SCAN the lowest such way found has its top 1.30 eV over the start. That is only an upper bound, and has no rate, since the band lies well over its true edge at this k-point.", "hops": [{"hop": "H moves among the metals", "saddles_on_the_way": 1, "H_moves_Å": [3.65], "film's_change": {"furthest_move": "Ga by 0.88 Å", "move_over_0.5_Å": "1 Ga and 1 O", "bonds_broken": "2 Ga–O", "bonds_made": "1 Ga–O"}, "saddle": {"its_unstable_mode_moves_most": "Ga", "hydrogen": [{"nearest_O_Å": 2.483, "its_metals": "Ga at 1.81 Å (4 O)", "Bader_charge_e": -0.51}], "atoms_within_3.5_Å_of_the_moving_H_xyz": "H 0.00 0.00 0.00; Ga 1.74 0.47 -0.13; Ga -1.57 -1.45 0.60; O 2.05 -1.40 0.08; O 1.17 2.25 0.03; O -0.49 -2.49 -0.44; Ga 1.07 -1.91 -1.44; Ga -0.47 2.51 -0.72; O -1.60 -0.42 2.09; O 2.00 0.02 -1.97; O -1.87 2.19 0.48; Ga -1.44 1.41 2.11; O -1.19 1.60 -2.14; O 0.19 1.77 2.70; O 0.32 -1.27 -3.04", "imaginary_wavenumber_cm⁻¹": 149}, "end": {"hydrogen_is": "H on metal", "hydrogen": [{"nearest_O_Å": 2.308, "its_metals": "Ga at 1.55 Å (3 O)", "Bader_charge_e": -0.42}]}, "end_over_the_start_eV": {"r²SCAN": -0.3, "HSE06": -0.28, "DD-PBE0": -0.26, "HISS": -0.28, "HSE06, relaxed": -0.29}, "barrier_eV": {"r²SCAN": 0.52, "HSE06": 0.57, "DD-PBE0": 0.62, "HISS": 0.71, "HSE06, relaxed": 0.57}, "barrier's_range_across_methods": {"eV": 0.2, "percent_of_their_mean": 33}, "zero-point_change_eV": -0.09, "rates": {"100 °C": {"prefactor_THz": 260.0, "log10_of_the_rate_per_second": {"r²SCAN": 7.4, "HSE06": 6.7, "DD-PBE0": 6.0, "HISS": 4.8, "HSE06, relaxed": 6.7}, "range_in_decades": 2.6, "H's_rate_over_D's": 1.5}, "250 °C": {"prefactor_THz": 150.0, "log10_of_the_rate_per_second": {"r²SCAN": 9.2, "HSE06": 8.7, "DD-PBE0": 8.2, "HISS": 7.3, "HSE06, relaxed": 8.7}, "range_in_decades": 1.9, "H's_rate_over_D's": 1.3}, "400 °C": {"prefactor_THz": 120.0, "log10_of_the_rate_per_second": {"r²SCAN": 10.2, "HSE06": 9.8, "DD-PBE0": 9.4, "HISS": 8.7, "HSE06, relaxed": 9.8}, "range_in_decades": 1.5, "H's_rate_over_D's": 1.2}}}, {"hop": "H moves among the metals", "saddles_on_the_way": 1, "H_moves_Å": [2.23], "film's_change": {"furthest_move": "O by 1.69 Å", "move_over_0.5_Å": "7 O and 1 Ga", "bonds_broken": "1 Ga–O", "bonds_made": "4 Ga–O and 1 Zn–O"}, "saddle": {"its_unstable_mode_moves_most": "H", "hydrogen": [{"nearest_O_Å": 2.546, "its_metals": "Ga at 1.67 Å (5 O)", "Bader_charge_e": -0.5}], "atoms_within_3.5_Å_of_the_moving_H_xyz": "H 0.00 0.00 0.00; Ga -0.15 1.60 -0.46; O -0.32 0.76 -2.41; O 1.75 1.74 -0.66; O 1.59 -0.42 2.04; O -1.99 1.70 -0.27; Ga 2.37 0.90 0.83; O 0.45 2.07 1.66; Ga 0.85 -0.60 -2.54; Ga 0.31 0.60 2.81; Ga -2.94 0.22 -0.47; O -2.65 -1.59 -0.34; O 1.50 -2.90 0.44; O 0.62 -2.40 -2.21; O 3.41 -0.55 0.29; Ga 2.64 -1.81 1.39", "imaginary_wavenumber_cm⁻¹": 104}, "end": {"hydrogen_is": "H on metal", "hydrogen": [{"nearest_O_Å": 2.414, "its_metals": "Ga at 1.78 Å (4 O), Ga at 1.86 Å (5 O)", "Bader_charge_e": -0.5}]}, "end_over_the_start_eV": {"r²SCAN": 0.76, "HSE06": 0.86, "DD-PBE0": 0.95, "HISS": 1.22, "HSE06, relaxed": 0.87}, "barrier_eV": {"r²SCAN": 1.35, "HSE06": 1.36, "DD-PBE0": 1.38, "HISS": 1.45, "HSE06, relaxed": 1.36}, "barrier's_range_across_methods": {"eV": 0.1, "percent_of_their_mean": 7}, "zero-point_change_eV": -0.04, "rates": {"100 °C": {"prefactor_THz": 80.0, "log10_of_the_rate_per_second": {"r²SCAN": -4.3, "HSE06": -4.5, "DD-PBE0": -4.7, "HISS": -5.7, "HSE06, relaxed": -4.5}, "range_in_decades": 1.4, "H's_rate_over_D's": 1.3}, "250 °C": {"prefactor_THz": 64.0, "log10_of_the_rate_per_second": {"r²SCAN": 0.8, "HSE06": 0.7, "DD-PBE0": 0.5, "HISS": -0.2, "HSE06, relaxed": 0.7}, "range_in_decades": 1.0, "H's_rate_over_D's": 1.2}, "400 °C": {"prefactor_THz": 58.0, "log10_of_the_rate_per_second": {"r²SCAN": 3.7, "HSE06": 3.5, "DD-PBE0": 3.5, "HISS": 2.9, "HSE06, relaxed": 3.5}, "range_in_decades": 0.8, "H's_rate_over_D's": 1.1}}}]}], "note_on_the_runs": "A run of rough relaxations has up to four, with the time of all and the steps of the longest.", "run_times": ["rough r²SCAN relaxations of a search, in our DFT code, 11 runs (175 atoms): 118 to 2,428 s each on 4 vCPUs (AMD EPYC, Intel Xeon).", "rough r²SCAN bands, with their saddles and descents, in our DFT code, 36 runs (175 atoms): 201 to 5,423 s each on 4 vCPUs (AMD EPYC, Intel Xeon).", "r²SCAN saddle search and single point, in our DFT code, 6 runs (175 atoms): 204 to 702 s each on 8 vCPUs (AMD EPYC, Intel Xeon).", "single points in HSE06, DD-PBE0, HISS, with the search for lower states, in our DFT code, 10 runs (175 atoms): 39 to 65 s each on one H100.", "HSE06 saddle search and single point, in our DFT code, 5 runs (175 atoms): 28 to 37 s each on one H100.", "r²SCAN relaxation and single point, in our DFT code, 5 runs (175 atoms): 134 to 454 s each on 8 vCPUs (AMD EPYC, Intel Xeon).", "HSE06 relaxation and single point, in our DFT code, 5 runs (175 atoms): 22 to 30 s each on one H100.", "the whole cell's rough r²SCAN force constants, by finite differences, in our DFT code, 7 runs (175 atoms): 183 to 262 s each on one H100."]}